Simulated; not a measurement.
{"formula": "Zn3Se2S", "space_group": "Cc", "property": "surface energy and band edges", "of": {"face": "(0 1 0)", "terminations": ["Zn2Se2, with Zn2SeS at 1.99 Å beneath it as cut", "Zn2SeS, with Zn2SeS at 1.93 Å beneath it as cut"]}, "method": {"name": "r²SCAN on a slab, with HSE06 for the band edges that are marked so", "program": "dft", "known_error": "In our tests on ten faces, ionisation energies were on average 0.4 eV off in HSE06 and 0.8 in r²SCAN, and up to 1.1 and 1.7 too low (MgO), and seven faces' affinities 0.3 and 0.4 eV off on average, and up to 0.9 and 1.2; the surface energy is untested."}, "notes": ["The cut breaks 6.8 Zn–Se (2.45 Å) and 2.3 Zn–S (2.34 Å) bonds per nm², for the two new faces together.", "The slab's two sides differ, so its energy and stress are their means, and any pair of numbers is in the order of the terminations.", "The slab is bare and stoichiometric. A learned potential (PET-OMat) chose its cut and starting positions, from which r²SCAN relaxed it, with its middle held. A reconstruction may have been missed.", "The remaining notes are on the crystal's structure and ground state.", "The gap in r²SCAN is typically 20 to 30% too narrow, by our tests."], "values": {"mean_surface_energy_J_per_m2": 0.45, "ionisation_energy_eV": [6.01, 6.02], "electron_affinity_eV": [3.91, 3.93], "ionisation_energy_hse06_eV": [6.38, 6.4], "electron_affinity_hse06_eV": [3.7, 3.72], "mean_tensile_surface_stress_averaged_over_directions_N_per_m": 0.3, "outer_atoms_move_out_from_slab_middle_A": [{"Zn": -0.48, "Se": 0.16}, {"Zn": -0.45, "S": 0.07, "Se": 0.17}]}, "structure": {"cell": {"a": 6.825, "b": 11.823, "c": 6.822, "beta": 109.44}, "sites": [["Zn", "4a", 0, 0.0775, 0], ["Zn", "4a", 0.0034, 0.2432, 0.513], ["Zn", "4a", 0.0186, 0.4165, 0.0135], ["Se", "4a", 0.3817, 0.084, 0.1335], ["Se", "4a", 0.3826, 0.2521, 0.6334], ["S", "4a", 0.3823, 0.4187, 0.1342]], "relaxed_in": "r²SCAN", "starting_structure": "a calculated one from the Alexandria database", "slab": {"atoms": 36, "thickness_A": 17.7, "surface_cell": {"a": 6.82, "b": 6.83, "gamma": 109.4}}}, "ground_state": {"method": "r²SCAN", "program": "dft", "energy_above_hull_meV_per_atom": 5, "magnetic_order": "none"}, "notes_on_the_results": {"notes": ["Another cut of this face gives 0.48 J/m²."]}, "run_times": {"this_property": ["The learned potential PET-OMat, first guess at the structure, which DFT may not use (12 atoms): 8 s on 4 vCPUs (AMD EPYC).", "The learned potential PET-OMat, screening and relaxations of candidate slabs, 3 runs (at most 128 atoms): from 30 s (1 face) to 3.7 min (15 faces) on 16 vCPUs (Intel Xeon), summing to 5.1 min.", "r²SCAN single point, 8 runs (cell with vacuum): from 17 s (36 atoms, 9 k-points) to 70 s (108 atoms, 4 k-points) on 16 vCPUs (AMD EPYC), summing to 6.2 min.", "r²SCAN single point, 3 runs (cell with vacuum): from 19 s (24 atoms, 4 k-points) to 53 s (36 atoms, 9 k-points) on 4 vCPUs (AMD EPYC), summing to 92 s.", "r²SCAN single point, 7 runs: from 13 s (12 atoms, 52 k-points) to 2.4 min (72 atoms, 4 k-points, cell with vacuum) on 4 vCPUs, summing to 6.2 min.", "r²SCAN relaxation in a fixed cell, 2 runs (24 atoms, 9 k-points, cell with vacuum, 3 steps): 37 to 40 s each on 4 vCPUs.", "r²SCAN relaxation in a fixed cell, 2 runs (72 atoms, 4 k-points, cell with vacuum): 47 s (4 steps) and 48 s (3 steps) on 16 vCPUs (AMD EPYC).", "r²SCAN relaxation in a fixed cell, 4 runs (cell with vacuum): from 24 s (36 atoms, 9 k-points, 4 steps) to 1.8 min (108 atoms, 4 k-points, 4 steps) on 16 vCPUs (AMD EPYC), summing to 4.4 min.", "r²SCAN single point with band energies, 4 runs (cell with vacuum): from 38 s (36 atoms, 9 k-points, bands at 20 k-points) to 4.3 min (108 atoms, 4 k-points, bands at 14 k-points) on 16 vCPUs (AMD EPYC), summing to 9.8 min.", "r²SCAN single point with band energies, 2 runs (12 atoms, bands at 1 k-point): 11 s (3×3×3 k-mesh) and 12 s (36 k-points) on 4 vCPUs (Intel Xeon).", "HSE06 single point with band energies (12 atoms, 36 k-points, bands at 1 k-point): 17 s on 16 vCPUs (AMD EPYC).", "HSE06 single point, 4 runs (4 k-points, cell with vacuum): from 21 s (24 atoms) to 4.8 min (72 atoms) on 16 vCPUs (AMD EPYC), summing to 10 min.", "Together these used 11 vCPU-hours.", "These runs were for 4 cuts of its faces together."]}}